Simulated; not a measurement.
{"formula": "La4PdSe2S", "space_group": "P2/m", "property": "band gap", "method": {"name": "HSE06, without phonons or spin–orbit coupling", "program": "dft", "known_error": "In our tests HSE06 closed several narrow gaps, of up to 0.3 eV, and an optical one of 0.75 eV. A zero can also be false where the real crystal has a lower symmetry."}, "notes": ["The calculation keeps the crystal's symmetry, so it could miss a gap that needs orbitals or charges to order, or atoms to pair."], "structure": {"cell": {"a": 7.433, "b": 4.192, "c": 7.486, "beta": 109.7}, "sites": [["La", "2m", 0.2611, 0, 0.7563], ["La", "2n", 0.2437, 0.5, 0.2369], ["Pd", "1a", 0, 0, 0], ["Se", "1f", 0, 0.5, 0.5], ["Se", "1g", 0.5, 0, 0.5], ["S", "1e", 0.5, 0.5, 0]], "relaxed_in": "r²SCAN+rVV10", "starting_structure": "a calculated one from the Alexandria database"}, "values": {"band_gap_eV": 0.0}, "ground_state": {"method": "r²SCAN+rVV10", "program": "dft", "energy_above_hull_meV_per_atom": 53, "band_gap_eV": 0.0, "magnetic_order": "none"}, "run_times": {"this_property": ["HSE06 single point with band energies (8 atoms, 80 k-points, bands at 11 k-points): 29 s on 16 vCPUs (AMD EPYC).", "HSE06 single point (8 atoms, 80 k-points): 26 s on 16 vCPUs (AMD EPYC).", "Together these used 15 vCPU-minutes."]}}